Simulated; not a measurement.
{"formula": "K3YBi2S6", "space_group": "C2/m", "property": "refractive index and optical absorption", "method": {"name": "r²SCAN+rVV10 by independent particles, moved to HSE06's gap, without excitons, local fields, phonons or spin–orbit coupling", "program": "dft", "known_error": "In our tests on 54 crystals with direct gaps over 1.2 eV, it missed the refractive index measured below the gap by 3% on average, while Abbe numbers were about a quarter too high, and absorption near the edge was often only half the measured."}, "notes": ["If p, d or f levels of Bi form a band edge, spin–orbit coupling mixes them, which can brighten a weak or forbidden transition, though not one that parity forbids.", "The onsets share the error of HSE06's gap. In our tests on 56 compounds of Tl, Pb or Bi, HSE06 without spin–orbit coupling missed the measured gap by 0.5 eV on average, and was usually too wide.", "Coordinates of k are in the reciprocal axes of the conventional cell.", "The remaining notes are on the crystal's structure and ground state.", "Without spin–orbit coupling, the gap in r²SCAN+rVV10 of a compound of Pb, Bi or Po can be far wider than the real one, as it is in PbTe and Bi₂Te₃.", "With spin–orbit coupling a gap in r²SCAN+rVV10 is usually too narrow, so it needn't be nearer the real one than the gap without."], "caution": "Some of these results are doubtful; see the notes after them.", "values": {"refractive_index_at_long_wavelengths": 2.53, "electronic_permittivity": 6.41, "refractive_index_at_589_nm": 2.74, "refractive_index_at_589_nm_by_polarisation": {"perpendicular to the ab plane": 2.54, "along a": 2.84, "along b": 2.84}, "birefringence_at_long_wavelengths": 0.22, "birefringence_at_589_nm": 0.302, "abbe_number": 9.2, "onset_of_direct_absorption_at_1_per_μm_eV": 3.31, "onset_above_band_gap_eV": 0.47, "onset_of_direct_absorption_at_10_per_μm_eV": 3.39, "direct_absorption_at_589_nm_per_μm": 0, "efficiency_of_an_ideal_solar_cell_0.5_μm_thick_by_direct_absorption_percent": 2.1}, "structure": {"cell": {"a": 7.083, "b": 12.266, "c": 7.658, "beta": 107.96}, "sites": [["K", "2a", 0, 0, 0], ["K", "4g", 0, 0.3305, 0], ["Y", "2d", 0, 0.5, 0.5], ["Bi", "4h", 0, 0.1663, 0.5], ["S", "4i", 0.2446, 0, 0.7107], ["S", "8j", 0.2328, 0.3371, 0.7097]], "relaxed_in": "r²SCAN+rVV10", "starting_structure": "a calculated one from the Alexandria database"}, "ground_state": {"method": "r²SCAN+rVV10", "program": "dft", "energy_above_hull_meV_per_atom": 0, "magnetic_order": "none"}, "notes_on_the_results": {"notes": ["Every transition is moved up by 0.35 eV, which makes the least direct gap 2.84 eV, as in HSE06. That is also its band gap.", "The transition across r²SCAN+rVV10's least direct gap, at the zone-boundary point k = (0, 0, 0.5), is forbidden or nearly so: its Kane energy 2|p|²/m is under 0.01 eV. The first transition at that point whose mean Kane energy is 1 eV or more lies 0.94 eV higher.", "Direct absorption that is under 1 per μm, but can still matter in a thick piece, begins at the least direct gap of 2.84 eV.", "The polarisations' onsets lie close together: their spread, from where one reaches 1 per μm to where all do, is 0.03 eV.", "Up to 10 eV, the mean ε₂, smoothed by 0.1 eV, has peaks of 14 at 4.5 eV and 5.8 at 7.3 eV.", "Sunlight (AM1.5G) offers 2.8 mA/cm² above the band gap of 2.84 eV, of which a film 500 nm thick on a mirror, with no reflection at its front, absorbs 0.9. With only the radiative loss of a perfect absorber with that gap, a film's efficiency would be 2.1%.", "Spin–orbit coupling, which is left out, narrows the least direct gap by 0.62 eV, and may move the onsets by as much. The Abbe number would be lower, with the edge so near to blue light. A solar cell's efficiency could be far from this one."]}, "run_times": {"this_property": ["HSE06 single point with band energies (12 atoms, 30 k-points, bands at 5 k-points): 10 s on 16 vCPUs (AMD EPYC).", "r²SCAN+rVV10 single point with independent-particle optics (12 atoms, 63 k-points, 115 bands, k·p interpolation between the k-points): 98 s on 4 vCPUs (Intel Xeon).", "r²SCAN+rVV10 single point with independent-particle optics (12 atoms, 63 k-points, 1 k-point for the optics, 27 empty bands): 43 s on 4 vCPUs (Intel Xeon).", "Together these used 12 vCPU-minutes."]}}